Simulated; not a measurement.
{"film": "amorphous In–Ga oxide (In:Ga = 2:1)", "defect": "an oxygen vacancy", "method": "Plane-wave PAW DFT in VASP 6.6.1, with the potentials In_d, Ga_d_GW, Zn, O and H, at 450 eV, in a periodic amorphous cell of about 72 metal atoms, made self-consistent at the one k-point (¼, ¼, ¼). Each run begins with a rough one in PBEsol, which in a charged cell gives a BRMIX warning, as it starts from neutral atoms. Every run is a single point at a structure that r²SCAN relaxed in our DFT code, in a cell that a learned potential had quenched. A defect's structure is a minimum from a search about one site. It needn't be the lowest there, nor its charge the stable one. The cell has one defect for about 100 O, and a uniform background cancels any charge. Its O are matched to the perfect film's by the least movement, which also names any vacant site, and a distance from the defect is from the nearest of that site and its H. The O K edge is the absorption of X-rays by one O's 1s electron, in the dipole approximation, as the mean of three polarisations. The cell is made self-consistent, without spin, with a whole 1s electron or half of one taken from that O and from the cell, in the meta-GGA r²SCAN or LAK. With that density held, the empty levels are found at four special k-points. A line's energy is its level, plus the cost in total energy of the whole hole in the same functional, plus one constant for each method, which puts crystalline ZnO's highest peak at 537.6 eV, the median of seven published spectra, which span 1.1 eV. Lines are Gaussians, 1 eV wide at half height, and there are no vibrations or excitations of a second electron. Everything is for 528 to 548 eV. The edge is where the cross-section first reaches 0.25 Mb, the mean energy is weighted by it, and a peak is a maximum that stands out by 3% of the highest. An initial-state shift is the depth of r²SCAN's 1s level with no hole, less the mean in the perfect cell. For that, the levels of the half of the atoms that lie furthest from the defect are aligned with the perfect cell's. The O is the hydroxyl's, or at a vacancy the one within 4 Å whose level the vacancy changes most, up or down. It's compared with the O at the same site of the perfect film. A film's spectrum would be the mean over all its O. The initial-state shifts aren't corrected for the charged defect's periodic images or background. In, Ga and Zn count as bonded to O within 2.65, 2.35 and 2.5 Å, and to H within 2.45, 2.2 and 2.25, and H to O within 1.3.", "film's_making": "The film is modelled by 8 cubic, periodic and stoichiometric cells of 180 atoms, with no surface and no hydrogen of their own. A learned potential cooled each from a melt, at 10 K/ps from 1,900 to 700 K, at no pressure. r²SCAN relaxed the cells to zero pressure, though a cube keeps a shear stress of about 1 GPa, and aged them: it put a vacancy (neutral, and +2) or a proton at each O, or a hydride beside each metal atom, relaxed, undid that and relaxed again, and kept any form that was over 0.04 eV lower with no O–O or metal–metal bond. A wider search can still find lower ones. A sputtered or ALD film isn't made so, and its structure may differ.", "known_errors": "At three sites in r²SCAN with a whole hole, a 3×3×3 mesh in place of the four k-points changed the cross-section by 1% on average, and moved the edge and peaks by at most 0.1 eV, though a faint peak can come or go. No larger cell was tried, and no second code has repeated a spectrum.", "lab_check": "Six measured peaks of crystalline β-Ga₂O₃, In₂O₃ and Mg(OH)₂ were compared with our nearest ones. On the scale that we had fixed beforehand, from the highest peaks of ZnO and MgO, r²SCAN's with a whole hole were 1.0 eV off on average, or 30% of the peaks' spacing, which misses our bar of 15%. That matched different peaks of MgO, so after seeing the spectra we set the scale here on ZnO alone. On it the miss is 0.5 eV (15%) with a whole hole in either functional, which is no fresh test. Half a hole does as well on the oxides, but gives no separate first peak in the hydroxide. The heights weren't checked, and we found no measured spectrum of a film like these or of a defect.", "series": "O K edges: oxygen vacancies in amorphous In–Ga oxide (In:Ga = 2:1)", "cell": {"name": "cell 6, site 78", "atoms_with_no_defect": "In48 Ga24 O108", "side_Å": 13.28, "film's_density_g/cm³": 6.44}, "charge": "+2", "metals_about_the_vacant_site_in_the_perfect_film": "In4", "atoms_within_4_Å_of_the_defect_or_described_below,_by_their_numbers_in_this_cell,_xyz_in_Å": "the vacant site: 0.00 0.00 0.00; O 98: 1.21 0.44 1.43; In 9: -1.01 -0.68 1.95; In 6: 1.88 1.51 -0.35; In 12: 0.78 -1.54 -1.76; O 129: 2.32 -0.33 -1.13; O 127: 0.20 2.60 -0.54; O 107: -2.09 1.11 1.40; In 3: -1.81 2.06 -0.67; In 15: 2.06 -1.46 1.58; O 132: -2.47 -1.55 0.65; O 159: -1.06 -2.30 -1.73; O 79: -1.95 0.79 -2.28; O 78: 0.19 -2.42 1.97; O 131: 2.02 -2.80 0.02; O 109: -0.60 0.73 3.53; Ga 50: -2.31 -2.94 -0.55; In 37: 0.94 2.10 3.09; O 168: 0.05 -0.92 -3.76; In 31: -3.84 0.05 0.69", "about_this_form": ["The perfect film here is a lower form of the cell, to which the search for this defect led."], "O": "atom 129", "is": "the most changed O within 4 Å", "neighbours_(and_how_many_O_each_metal_has)": "In at 2.05 Å (5 O), In at 2.06 Å (5 O), In at 2.16 Å (6 O)", "from_the_defect_Å": 2.6, "in_the_perfect_film": "In at 2.04 Å (6 O), In at 2.09 Å (6 O), In at 2.18 Å (5 O)", "moved_from_there_Å": 0.21, "initial-state_shift_in_r²SCAN_eV": 0.76, "of_which_the_change_from_the_perfect_film_eV": 0.64, "absorption_in_the_perfect_film": {"cross-section_in_Mb_at_every_0.5_eV_from_528_eV": {"r²SCAN, whole hole": "0.00 0.00 0.00 0.00 0.01 0.04 0.12 0.29 0.55 0.92 1.18 1.15 0.82 0.51 0.44 0.47 0.50 0.50 0.51 0.54 0.59 0.62 0.61 0.64 0.70 0.71 0.63 0.50 0.40 0.35 0.31 0.27 0.27 0.33 0.37 0.37 0.37 0.38 0.39 0.40 0.42", "r²SCAN, half a hole": "0.00 0.00 0.00 0.01 0.03 0.09 0.20 0.33 0.55 0.86 1.18 1.31 1.00 0.67 0.58 0.60 0.60 0.60 0.61 0.63 0.68 0.69 0.72 0.77 0.84 0.87 0.79 0.64 0.53 0.43 0.35 0.32 0.37 0.41 0.41 0.40 0.40 0.41 0.42 0.44 0.47", "LAK, whole hole": "0.00 0.00 0.00 0.00 0.01 0.05 0.14 0.32 0.60 0.95 1.14 1.09 0.78 0.49 0.42 0.43 0.45 0.46 0.49 0.54 0.58 0.59 0.58 0.63 0.67 0.67 0.60 0.49 0.39 0.34 0.31 0.28 0.28 0.33 0.36 0.35 0.36 0.38 0.39 0.39 0.42"}, "peaks_in_eV_(and_Mb)": {"r²SCAN, whole hole": "533.2 (1.21), 540.3 (0.71)", "r²SCAN, half a hole": "533.4 (1.32), 540.4 (0.87)", "LAK, whole hole": "533.1 (1.16), 540.2 (0.68)"}, "edge_eV": {"r²SCAN, whole hole": 531.4, "r²SCAN, half a hole": 531.23, "LAK, whole hole": 531.33}, "mean_energy_eV": {"r²SCAN, whole hole": 538.4, "r²SCAN, half a hole": 538.45, "LAK, whole hole": 538.37}}, "absorption_with_the_defect": {"cross-section_in_Mb_at_every_0.5_eV_from_528_eV": {"r²SCAN, whole hole": "0.00 0.00 0.00 0.00 0.02 0.09 0.19 0.41 0.81 0.96 0.89 0.83 0.74 0.57 0.48 0.52 0.58 0.56 0.51 0.54 0.57 0.57 0.57 0.56 0.56 0.59 0.61 0.54 0.43 0.38 0.38 0.37 0.35 0.37 0.41 0.42 0.38 0.37 0.36 0.39 0.40", "r²SCAN, half a hole": "0.00 0.00 0.00 0.00 0.03 0.10 0.24 0.52 0.85 0.95 0.89 0.98 0.93 0.70 0.59 0.61 0.65 0.65 0.68 0.69 0.66 0.65 0.65 0.63 0.66 0.75 0.74 0.62 0.53 0.50 0.47 0.43 0.42 0.46 0.48 0.45 0.43 0.40 0.42 0.43 0.42", "LAK, whole hole": "0.00 0.00 0.00 0.00 0.04 0.13 0.22 0.53 0.86 0.84 0.80 0.79 0.72 0.56 0.46 0.47 0.54 0.52 0.48 0.53 0.57 0.57 0.56 0.56 0.55 0.56 0.56 0.51 0.42 0.37 0.38 0.37 0.35 0.37 0.41 0.40 0.37 0.36 0.36 0.39 0.39"}, "peaks_in_eV_(and_Mb)": {"r²SCAN, whole hole": "532.4 (0.96), 536.1 (0.58), 540.8 (0.62), 545.2 (0.42)", "r²SCAN, half a hole": "532.4 (0.95), 533.7 (1.00), 537.3 (0.69), 540.7 (0.76), 544.9 (0.48)", "LAK, whole hole": "532.1 (0.88), 536.2 (0.54), 538.1 (0.57), 545.1 (0.41)"}, "edge_eV": {"r²SCAN, whole hole": 531.22, "r²SCAN, half a hole": 531.01, "LAK, whole hole": 531.09}, "mean_energy_eV": {"r²SCAN, whole hole": 538.44, "r²SCAN, half a hole": 538.46, "LAK, whole hole": 538.38}}, "change_from_the_perfect_film_eV": {"edge": {"r²SCAN, whole hole": -0.19, "r²SCAN, half a hole": -0.21, "LAK, whole hole": -0.24}, "mean energy": {"r²SCAN, whole hole": 0.04, "r²SCAN, half a hole": 0.01, "LAK, whole hole": 0.01}}, "run_times": ["r²SCAN ground state, with core levels and field gradients, in VASP, 2 runs (179 to 180 atoms): 432 to 733 s each on 16 vCPUs (AMD EPYC).", "r²SCAN single point with a core hole, and its absorption at that density, in VASP, 2 runs (179 to 180 atoms): 1,603 to 1,853 s each on 16 vCPUs (AMD EPYC, Intel Xeon).", "r²SCAN single point with half a core hole, and its absorption at that density, in VASP, 2 runs (179 to 180 atoms): 3,321 to 3,539 s each on 16 vCPUs (AMD EPYC).", "LAK single point with a core hole, and its absorption at that density, in VASP, 2 runs (179 to 180 atoms): 1,942 to 2,853 s each on 16 vCPUs (AMD EPYC, Intel Xeon).", "LAK ground state, with core levels and field gradients, in VASP, 2 runs (179 to 180 atoms): 750 to 1,109 s each on 16 vCPUs (AMD EPYC)."]}